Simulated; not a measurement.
{"formula": "La6RhAg5", "space_group": "Cmmm", "property": "Bader charges", "method": {"name": "r²SCAN, with Bader's analysis of the density", "program": "our DFT code", "known_error": "In our tests on over 100 crystals, our DFT code's and VASP's mean charges of an element differed by 0.01 e in the median, and by about 0.3 e at most, in perchlorates, where our DFT code's match a calculation with all the electrons."}, "notes": ["Sites are numbered by element in the order of the structure's list, and are given only where an element's atoms differ by 0.05 e or more.", "A Bader charge is not an oxidation state: in a salt it's usually smaller, and in an alloy it also counts how the atoms share the space.", "Our own script averages the atoms' charges, and gives any maximum of the density on a bond between two like atoms of a non-metal or metalloid to those atoms.", "Electrons between the atoms, as in an electride, count as an atom's unless the density has a maximum there."], "values": {"mean_charges_e": {"La": 1.3, "Rh": -1.83, "Ag": -1.19}, "charges_of_unlike_sites_e": {"Ag1": -1.23, "Ag2": -1.18, "Ag3": -1.19}, "mean_basin_volumes_Å3": {"La": 24.2, "Rh": 29.8, "Ag": 29.3}}, "structure": {"cell": {"a": 5.296, "b": 16.009, "c": 7.588}, "sites": [["La", "4k", 0, 0, 0.2324], ["La", "8n", 0, 0.3449, 0.2421], ["Rh", "2b", 0.5, 0, 0], ["Ag", "2c", 0.5, 0, 0.5], ["Ag", "4i", 0, 0.1833, 0], ["Ag", "4j", 0, 0.172, 0.5]], "relaxed_in": "r²SCAN", "starting_structure": "a calculated one from the Alexandria database"}, "ground_state": {"method": "r²SCAN", "program": "our DFT code", "energy_above_hull_meV_per_atom": 28, "magnetic_order": "none"}, "run_times": {"this_property": ["Our DFT code, r²SCAN single point with Bader charges (12 atoms, 320 k-points): 18 s on 16 vCPUs (AMD EPYC)."]}}